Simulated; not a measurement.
{"formula": "Mg2AsN3", "space_group": "Cmc2_1", "property": "point defect", "of": {"defect": "As on Mg's site"}, "method": {"name": "DD-RSH-CAM supercell at one k-point, with the atoms held where r²SCAN left them after a search in PBEsol, and corrected for its size", "program": "VASP 6.6.1, with our DFT code for the band gap and the permittivities, and pydefect 0.10.1 for the correction"}, "notes": ["Charges from +3 to −1 were calculated, in a supercell of 72 atoms whose images lie 9.9 Å apart. There, at one mean-value k-point, away from Γ, VASP relaxed 19 defect structures with PBEsol, and then, with r²SCAN, the best at each charge that the defect held. A relaxation stops, often at its first step in the second functional, once it is predicted to gain under 4 meV more in the first or 8 meV in the second, and that gain is counted. One that runs out of steps may have up to 50 meV left. The size correction (after Kumagai and Oba) uses a static permittivity of 7.6 to 10.5 by axis.", "Only the nearest neighbours are listed, so longer bonds may be left out.", "The remaining notes are on the crystal's structure and ground state.", "The gap in r²SCAN is typically 20 to 30% too narrow, by our tests."], "values": {"host_band_gap_eV": 4.95, "stable_charges": [3, 1, -1], "further_charges_may_be_stable": true, "transition_levels": [{"charges": "+3/+1", "above_valence_band_eV": 1.91, "below_conduction_band_eV": 3.05}, {"charges": "+1/-1", "above_valence_band_eV": 3.74, "below_conduction_band_eV": 1.21}]}, "structure": {"cell": {"a": 9.93, "b": 5.745, "c": 5.036}, "sites": [["Mg", "8b", 0.1661, 0.163, 0], ["As", "4a", 0, 0.3334, 0.5005], ["N", "4a", 0, 0.3675, 0.8674], ["N", "8b", 0.1494, 0.1884, 0.4138]], "relaxed_in": "r²SCAN", "starting_structure": "a calculated one, made by putting other elements into a structure from the Materials Project or the Crystallography Open Database and relaxing it with the learned potential PET-OMat"}, "ground_state": {"method": "r²SCAN", "program": "our DFT code", "energy_above_hull_meV_per_atom": 0, "magnetic_order": "none"}, "notes_on_the_results": {"notes": ["VASP then ran DD-RSH-CAM on five of the defect's structures and on the perfect cell, with the atoms held. Those are the states that were stable in r²SCAN or might become so, and the hybrid hasn't tested any other charge. The valence-band top is the perfect cell's highest level, moved by r²SCAN's step from its k-point to the true top, and the gap of 5.0 eV is DD-RSH-CAM's by our DFT code. DD-RSH-CAM's share of exact exchange falls from 100% at short range to 23% at long range, which is the inverse of the crystal's electronic permittivity, and is half way between at 0.4 Å.", "As the Fermi level rises through the gap, the defect's charge goes from +3 to +1, then −1. (+3/+1) lies 1.91 eV above the valence-band top and 3.05 eV below the conduction-band bottom. It takes more than one electron at once (negative U), and there the charge +2 lies 0.21 eV higher. (+1/−1) lies 3.74 eV above the valence-band top and 1.21 eV below the conduction-band bottom. It takes more than one electron at once, but there the charge 0 lies 0.01 eV higher, so near that a negative U isn't shown.", "Counting from the valence-band top, the study from r²SCAN's energies, in HSE06's gap of 4.1 eV, has (+3/+1) at 1.26 eV; (+1/0) at 3.10 eV; (0/−1) at 3.17 eV. That puts (+3/+1) 2.84 eV, (+1/0) 1.00 eV and (0/−1) 0.93 eV below HSE06's conduction-band bottom.", "At a charge of +3, it has 4 N at 1.84 to 1.90 Å, where Mg had 4 N at 2.07 to 2.13 Å. At a charge of +1, it has 3 N at 1.93 to 1.99 Å, where Mg had 4 N at 2.07 to 2.13 Å (of which 1 N is now 2.71 Å away). At a charge of −1, it has 3 N at 2.04 to 2.44 Å, where Mg had 4 N at 2.07 to 2.13 Å (of which 1 N is now 3.15 Å away), and lies 0.6 Å off the site."], "on_the_method": {"known_error": "This sort of defect wasn't checked systematically, but donors' levels deeper than 0.1 eV were 0.4 eV from measured ones on average, and anion vacancies' 0.2 eV."}}, "run_times": {"this_property": ["Our DFT code, r²SCAN DFPT permittivity and Born charges with their ground state (12 atoms, 72 k-points, further k-points of its own for the field's response): 10 s on 16 vCPUs (AMD EPYC).", "Our DFT code, RPA@r²SCAN dielectric matrix at one q-point with its ground state (12 atoms, 4 k-points, 1,289 empty bands, 150 eV screening cutoff): 35 s on 16 vCPUs (Intel Xeon).", "Our DFT code, DD-RSH-CAM single point (12 atoms, 36 k-points): 19 s on 16 vCPUs (AMD EPYC).", "Our DFT code, DD-RSH-CAM's screened stand-in single point with band energies (12 atoms, 36 k-points, bands at 3 k-points): 42 s on 16 vCPUs (Intel Xeon).", "Our DFT code, r²SCAN single point (12 atoms, 72 k-points): 6 s on 4 vCPUs (Intel Xeon 6975P-C).", "Our DFT code, HSE06 single point with band energies (12 atoms, 36 k-points, bands at 3 k-points): 38 s on 16 vCPUs (Intel Xeon).", "Our DFT code, r²SCAN single point with band energies (12 atoms, 126 k-points, bands at 4 k-points): 8 s on 4 vCPUs (AMD EPYC 9R14).", "Our DFT code, r²SCAN DFPT Γ-point phonons, permittivity and Born charges with their ground state (12 atoms, 72 k-points, further k-points of its own for the field's response): 28 s on 16 vCPUs (AMD EPYC).", "pydefect, finite-size charge corrections, 24 runs: 2 to 3 s each on 4 vCPUs, summing to 54 s.", "Its runs, timed or not, include those on the perfect crystal, and the semilocal search for the defect's structures."]}}